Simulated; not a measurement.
{"formula": "RbPuVF6", "space_group": "Imma", "property": "magnetic ground state among collinear orders", "method": {"name": "r²SCAN+U (U = 1 eV on Pu and 1 eV on V)", "program": "dft", "known_error": "On oxides and halides with a U in our tests, it told rightly whether a magnet has a net moment or is an antiferromagnet in 158 of 184, missed measured ordered moments by 0.3 μB on average, and gave an order to 10 of 11 that really have none."}, "notes": ["The moments are spins alone, and a site's is that within a sphere whose radius is about 0.4 of its atom's shortest bond.", "The values with spin–orbit coupling rest on a further run, with no atom moved and the spins started along c. All the others leave it out. A small change in an actinide's spin doesn't show that the coupling matters little.", "The moments on plutonium are the spins alone, without the orbital moment, which opposes the spin and is usually as large or larger. The real moments on plutonium, and their order, may be quite different, or they may vanish. With five 5f electrons plutonium's real moment is about 1 μB at most, and with six it is zero, so a larger spin here doesn't mean a larger real moment.", "In our tests on five chlorides and bromides, the gap in r²SCAN with a U was up to 1.5 eV too narrow. We have tested no fluoride, whose gap may be several eV too narrow."], "caution": "Some of these results are doubtful; see the notes after them.", "values": {"magnetic_order": "antiferromagnetic", "kind_of_order_is_decided_in_this_method": false, "net_moment_μB_per_formula_unit": 0.0, "site_moments_μB": {"Pu": [4.43, -4.43], "V": [2.23, -2.23]}, "with_spin_orbit": {"sizes_of_spin_moments_μB": {"Pu": 4.28, "V": 2.23}}, "without_it_on_the_same_k_points": {"sizes_of_spin_moments_μB": {"Pu": 4.43, "V": 2.23}}, "list_of_orders": [{"order": "spins opposed in all of the V–V pairs at 3.66 Å, half of the Pu–V pairs at 3.75 Å, none of the Pu–Pu pairs at 3.94 Å and none at 6.39 Å", "energy_meV_per_magnetic_atom": -3.0}, {"order": "the ground state's order (spins opposed in all of the V–V pairs at 3.66 Å, half of the Pu–V pairs at 3.75 Å, none of the Pu–Pu pairs at 3.94 Å and all at 6.39 Å)", "energy_meV_per_magnetic_atom": -3.0}, {"order": "spins opposed in all of the V–V pairs at 3.66 Å, half of the Pu–V pairs at 3.75 Å, all of the Pu–Pu pairs at 3.94 Å and all at 6.39 Å", "energy_meV_per_magnetic_atom": -2.6}, {"order": "parallel spins", "energy_meV_per_magnetic_atom": 0}, {"order": "Pu opposed to V (spins opposed in none of the V–V pairs at 3.66 Å, all of the Pu–V pairs at 3.75 Å, none of the Pu–Pu pairs at 3.94 Å and none at 6.39 Å)", "energy_meV_per_magnetic_atom": 3.1}]}, "structure": {"cell": {"a": 7.289, "b": 7.884, "c": 10.474}, "sites": [["Rb", "4e", 0, 0.25, 0.5818], ["Pu", "4a", 0, 0, 0], ["V", "4c", 0.25, 0.25, 0.25], ["F", "4e", 0, 0.25, 0.1536], ["F", "4e", 0, 0.25, 0.8832], ["F", "16j", 0.2264, 0.059, 0.3841]], "relaxed_in": "r²SCAN+U (U = 1 eV on Pu and 1 eV on V)", "starting_structure": "a calculated one from the Alexandria database"}, "ground_state": {"method": "r²SCAN+U", "program": "dft", "energy_above_hull_meV_per_atom": 90}, "notes_on_the_results": {"notes": ["By their coarse meshes of k-points, the list's energies can be several meV off.", "The magnetic order is undecided, since the lowest states are too close to rank with confidence. One of them has a net moment of 5.0 μB per formula unit, and the values are for another. Spins are opposed in all of the V–V pairs at 3.64 Å and in half of the Pu–V pairs at 3.75 Å. The spins form (100) layers 1.8 Å apart, two up and two down.", "This is the lowest state found from 11 collinear starts. The list's distances and energies, per Pu or V atom, are from rougher runs with fewer k-points, on the structure relaxed from parallel spins. With the two compared states relaxed and with the full k-points, this state lies 3.5 meV per Pu or V atom below parallel spins. The order that is lowest in the list ends 0.4 meV per Pu or V atom above this one. The gap depends on the order: in r²SCAN+U and on the same k-points, another state, with a net moment of 5.0 μB per formula unit, has a gap that is 0.07 eV narrower. The list leaves out further states, from −2.6 up.", "The electrons with a U may settle in several states, and this is the lowest that a search found in this cell.", "The ground state's band edges weren't searched for again with spin–orbit coupling, so its gap with that may be too wide."]}}